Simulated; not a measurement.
{"formula": "LaLuO3", "space_group": "R-3", "property": "relaxed structure and formation energy", "method": {"name": "r²SCAN", "program": "dft", "known_error": "On oxides and halides in our tests, it missed measured formation enthalpies by 0.07 eV per atom and volumes by 1% on average. Its competing phases and elements may have used any of our builds. Put on one zero, their energies agreed within 0.13 meV per atom in nine of ten, but about one magnetic run in fifty ended in another state."}, "notes": ["A learned potential took the relaxation's first steps, and DFT finished it. No distortion of lower symmetry was looked for, except any that an order of spins or orbitals brings, so the crystal may be unstable against one.", "The hull is built from a list of measured and predicted phases of these elements, in the same method. Most of those were relaxed by a learned potential and then loosely by DFT, which in a few left the potential's cell as it was.", "The formation energy is relative to double hcp La, hcp Lu (ferromagnetic in r²SCAN, unlike the real metal; the moments lower that metal by about 25 meV per Lu atom) and O₂ molecules.", "The gap in r²SCAN is typically 20 to 30% too narrow, by our tests."], "values": {"formation_energy_eV_per_atom": -3.71, "energy_above_hull_meV_per_atom": 74, "cohesive_energy_eV_per_atom": 7.07, "band_gap_eV": 4.31, "gap_is_direct": false, "least_direct_gap_eV": 4.66, "density_g_per_cm3": 7.75, "volume_Å3_per_atom": 15.5, "magnetic_order": "none", "dimensions_of_bonding": 3, "is_polar": false, "nearest_neighbours_Å": {"Lu–O": 2.21, "La–O": 2.36}, "neighbours": {"La": "6 O (3 at 2.36 and 3 at 2.55 Å) [LaO₆ octahedron, angles 71 to 109°]", "Lu": "6 O (3 at 2.21 and 3 at 2.29 Å) [LuO₆ octahedron, angles 80 to 103°]", "O": "2 Lu at 2.21 and 2.29 Å and 2 La at 2.36 and 2.55 Å"}, "shortest_distances_of_other_pairs_Å": {"La–Lu": 3.4, "Lu–Lu": 3.45, "La–La": 3.56}, "lowest_mixture_of_other_formulas": [{"formula": "La2O3", "space_group": "P-3m1", "share_of_atoms": 0.5, "formation_energy_eV_per_atom": -3.683, "structure_is_from": "the Materials Project"}, {"formula": "Lu2O3", "space_group": "Ia-3", "share_of_atoms": 0.5, "formation_energy_eV_per_atom": -3.86, "structure_is_from": "the Materials Project"}], "energy_above_that_mixture_meV_per_atom": 62}, "measured": ["Measured on LaLuO3 (Pnma): optical gap 5.6 eV (at an unstated temperature, on a single crystal).", "Measured on LaLuO3 (perovskite, Pnma): optical gap 5.6 eV."], "structure": {"cell": {"a": 5.89, "c": 15.474}, "sites": [["La", "6c", 0, 0, 0.1321], ["Lu", "6c", 0, 0, 0.3516], ["O", "18f", 0.0273, 0.3038, 0.2538]], "relaxed_in": "r²SCAN", "before_relaxation": {"source": "a calculated one from the Open Quantum Materials Database", "space_group": "R-3", "cell": {"a": 5.855, "c": 15.382}, "sites": [["La", "6c", 0, 0, 0.1319], ["Lu", "6c", 0, 0, 0.3513], ["O", "18f", 0.0272, 0.3039, 0.2539]]}}, "notes_on_the_results": {"notes": ["Through its 6 O, La shares a face with 1 Lu, edges with 3 La, and corners with 9 Lu. Through its 6 O, Lu shares a face with 1 La, edges with 3 Lu, and corners with 9 La.", "The crystal lies 74 meV per atom above another structure of this formula, one from the Materials Project in space group Pnma. That structure has a formation energy of −3.783 eV per atom and 14.6 Å³ per atom, and is listed with 20 atoms in its primitive cell. On its own mesh of k-points, that structure's gap is 4.6 eV in r²SCAN. The Materials Project or the COD lists a sample in that space group.", "No moments survive from a start with parallel spins.", "The band gap is indirect, from a point near k = (0.03, 0.47, 0.59) to Γ. The least direct gap lies at Γ. Here k is in the reciprocal axes of the conventional cell."]}, "run_times": {"relaxation_and_ground_state": ["The learned potential PET-MAD, first guess at the structure, which DFT may not use (10 atoms): 17 s on 4 vCPUs (AMD EPYC).", "r²SCAN single point, 2 runs (10 atoms): 11 s (4×4×4 k-mesh, spin-polarised) and 11 s (320 k-points) on 4 vCPUs (AMD EPYC).", "r²SCAN relaxation (10 atoms, 4×4×4 k-mesh, 6 steps): 13 s on 4 vCPUs (AMD EPYC).", "r²SCAN single point with band energies, 3 runs (10 atoms, 4×4×4 k-mesh): from 6 s (bands at 19 k-points) to 11 s (bands at 81 k-points) on 4 vCPUs (AMD EPYC), summing to 25 s.", "Together these used 5.1 vCPU-minutes."]}}